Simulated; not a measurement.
{"material": "amorphous Hf₅₂Al₃₂Zr₁₆ oxide", "nominal_atomic_percent": {"Al": 11.27, "Hf": 18.31, "O": 64.79, "Zr": 5.63}, "how_its_cells_were_made": "The learned potential PET-MAD-S 1.6 cooled 6 melts of about 100 atoms (starting temperature 4000 to 4500 K) at 88 to 98 K/ps, with its pressure corrected to DFT's, to 45% of their starting temperature, and then to 300 K in a few ps. VASP, in r²SCAN+rVV10 without spin, then relaxed each glass's atoms and volume at 0 K. Springs kept the hot anions from pairing. So fast a quench leaves more disorder than a real glass has, and the composition may really crystallise or unmix.", "cell": "Number 5 of 6. One cell's values scatter about the glass's.", "atoms_in_the_cell": {"Al": 10, "Hf": 18, "O": 63, "Zr": 6}, "structure": {"method": "A learned potential's quench, last relaxed in r²SCAN+rVV10 by our DFT code.", "cubic_cell_side_angstrom": 10.379, "positions_angstrom": {"Al": [[6.33, 4.21, 10.33], [7.21, 1.49, 0.78], [4.74, 9.31, 6.71], [2.15, 9.72, 5.07], [9.12, 4.98, 0.43], [3.67, 6.86, 5.89], [4.81, 2.51, 2.16], [9.06, 2.46, 5.59], [8.69, 7.78, 3.31], [0.67, 6.97, 4.63]], "Hf": [[8.4, 5.85, 6.02], [2.01, 3.32, 0.14], [4.28, 3.76, 8.09], [7.14, 4.58, 3.17], [9.31, 3.33, 8.43], [0.1, 4.25, 3.34], [6.18, 7.33, 1.11], [9.92, 0.82, 0.09], [9.2, 9.28, 6.52], [5.89, 6.6, 7.81], [3.35, 6.49, 10.15], [4.18, 10.21, 10.0], [3.43, 7.98, 2.69], [5.99, 9.87, 3.82], [8.65, 8.04, 9.23], [9.49, 0.39, 3.51], [1.83, 1.39, 7.51], [3.34, 4.84, 2.9]], "O": [[8.09, 3.86, 4.84], [8.13, 9.94, 8.12], [8.06, 2.38, 7.16], [2.56, 4.8, 9.21], [10.17, 8.08, 7.9], [9.56, 6.64, 0.06], [8.96, 0.67, 5.47], [3.16, 8.7, 6.22], [2.0, 4.53, 4.47], [7.91, 7.93, 1.7], [1.65, 7.53, 9.78], [6.43, 2.94, 1.37], [2.14, 9.3, 1.54], [1.79, 8.2, 4.09], [8.59, 0.96, 1.74], [3.83, 3.7, 1.12], [6.86, 5.12, 6.99], [5.79, 1.4, 3.37], [8.92, 4.3, 2.06], [6.7, 7.53, 9.51], [5.16, 5.32, 9.41], [10.24, 5.34, 5.07], [9.78, 5.05, 7.45], [5.2, 4.01, 3.46], [4.06, 1.06, 1.22], [9.89, 9.28, 10.3], [5.47, 8.32, 2.78], [6.21, 0.35, 10.3], [0.86, 9.89, 6.54], [3.68, 9.9, 3.75], [2.45, 10.1, 8.73], [7.87, 7.48, 7.22], [1.12, 1.55, 1.08], [9.53, 7.77, 5.14], [0.05, 3.9, 10.14], [0.22, 2.79, 6.56], [1.53, 4.12, 1.99], [4.19, 5.4, 6.84], [3.75, 6.51, 4.14], [9.99, 9.06, 2.63], [4.36, 8.41, 0.44], [1.11, 0.38, 3.97], [5.1, 10.2, 8.16], [3.05, 2.18, 9.08], [2.98, 0.8, 5.9], [7.88, 9.36, 4.01], [10.24, 6.58, 2.94], [3.82, 7.46, 8.39], [5.8, 2.85, 9.22], [8.25, 1.82, 9.75], [4.44, 6.25, 1.65], [5.29, 2.46, 6.81], [7.97, 4.43, 9.6], [3.35, 2.38, 3.38], [2.73, 3.17, 6.79], [0.26, 1.66, 8.8], [6.82, 5.42, 1.26], [5.58, 0.08, 5.66], [9.92, 2.43, 3.89], [1.77, 6.67, 6.28], [5.36, 7.73, 6.2], [2.18, 6.62, 1.69], [7.63, 6.33, 4.02]], "Zr": [[0.53, 7.82, 1.27], [1.35, 4.63, 6.42], [2.4, 0.71, 2.46], [1.82, 8.32, 7.93], [6.68, 1.25, 8.22], [4.46, 1.88, 5.12]]}}, "density": {"method": "The volume that VASP's r²SCAN+rVV10 gave after the learned potential's quench.", "known_error": "It was 4% from the measured density (root mean square) in 45 oxide glasses and dense films.", "g_per_cm3": 7.48}, "thermal_conductivity": {"method": "Calculated by the harmonic theory of Allen and Feldman, in r²SCAN+rVV10 without spin, by our plane-wave PAW DFT code. That relaxed the cell's atoms again at its volume, to 0.003 eV/Å, and found its force constants by perturbation theory, at 500 eV and Γ. They were interpolated to 4×4×4 wavevectors, with the long-ranged forces of the Born charges. A mode's diffusivity sums its couplings to the others by the heat flux, and we gave that sum's delta function a Gaussian's standard deviation of 1.3 meV, which is four spacings of the lower half of the modes. The modes have Bose–Einstein statistics, and the structure is frozen at every temperature. Anharmonicity, the long free paths of sound waves, any electrons' heat and a film's interfaces are left out.", "known_error": "It usually reads low, and it failed its check on films. For about 55 bulk oxide glasses at room temperature, it gave a median 0.8 of the measured value, and 0.65 to 1.1 for eight in ten. About a quarter of those were measured as diffusivities, which we multiplied by our own heat capacities. For 19 oxide and nitride films the median was 0.8 too, but that range was 0.5 to 1.6, and it predicted the changes between one laboratory's films no better than assuming none. In–Zn and In–Ga–Zn oxides read 0.45 to 0.75, and no oxide of Hf or Zr could be checked. Other temperatures are nearly unchecked, and the cold values can be much lower still, as Si₃N₄'s was at 100 K.", "at_300_k_w_per_m_k": 0.891, "along_x_y_and_z_at_300_k_w_per_m_k": [0.893, 0.886, 0.893], "by_temperature_w_per_m_k": {"100 K": 0.39, "150 K": 0.567, "200 K": 0.707, "250 K": 0.813, "300 K": 0.891, "400 K": 0.99, "500 K": 1.05, "600 K": 1.08}}, "dielectric_response": {"method": "Perturbation theory in r²SCAN+rVV10 by our DFT code, on a shifted 2×2×2 mesh, with the ions' part from the harmonic modes at Γ. One soft mode can dominate that part in a cell.", "known_error": "These weren't themselves checked against measurements. In 356 oxide cells both constants were a median 2% above those of a method in VASP, whose static constant erred by about 25% against measured oxides. That one was 1.6 to 1.8 times too high for five of nine films with much La or Zr, and only 0.4 to 0.6 of the four highest measured constants, those of Nb₂O₅, SrTa₂O₆, LaLuO₃ and a bismuth borate.", "electronic_dielectric_constant": 4.16, "static_dielectric_constant": 17.5, "mean_born_charges_e": {"Al": 3.1, "Hf": 4.86, "O": -2.37, "Zr": 5.11}}, "run_times": ["r²SCAN+rVV10 relaxation, perturbation theory with a field and Allen–Feldman sums in our DFT code (97 atoms): 507 s on 16 vCPUs (AMD EPYC)."]}